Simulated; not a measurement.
{"material": "amorphous Hf₈₂W₁₈ oxide", "family": "optical oxide films and glasses", "design": {"base": "Hf", "second": "W", "second_percent": 18, "third": null, "third_percent": 0, "fourth": null, "fourth_percent": 0}, "nominal_atomic_percent": {"Hf": 25.79, "O": 68.55, "W": 5.66}, "method": "One cell of this glass, which learned potentials quenched from the melt and DFT then relaxed. One cell's values scatter about the glass's. Springs kept the hot anions from pairing. So fast a quench leaves more disorder than a real glass has, and the composition may really crystallise or unmix. VASP then calculated the cells in r²SCAN+rVV10 at one k-point, without spin. A cell counts as relaxed if no force is over 0.15 eV/Å. A learned potential proposes how the ions follow a strain or a field, and directions in which it slides are pinned. That can leave one cell's modulus a fifth too high. The moduli are Voigt's averages, an upper bound. Neighbours are counted within 1.32 times the cation's usual distance to its three nearest anions, and their means are over the cations. The mean bond length averages each kind of bond's median. The formation energy is from the elements' crystals and molecules, whose runs had their own cutoff and k-meshes, with no correction. The electrons' responses are plain r²SCAN's. The spectrum is of independent electrons on a finer mesh, with the empty bands raised by HSE06's shift. Tauc's line is fitted where α is 30,000 to 200,000 per cm, and no gap is given where it ends well below the cells' lowest transitions. The index is at 633 nm, from ε∞ in a finite field, with that spectrum's dispersion.", "check_against_measurements": {"summary": "Against measurements on dense films and bulk glasses of oxides and oxynitrides, this method's mean error, and its root-mean-square error in a change, were: density 1% low and 5% (45 cases); Young's modulus 18% low and 21% (29 cases); index 1% high and 3% (34 cases); dielectric constant κ 3% low and 37% (76 cases); Tauc gap 13% low and 23% (31 cases, and 1 with no value). Over amorphous materials of all sorts, they were 1% high and 2% for 50 bond lengths, and 1% high and 13% for 53 coordination numbers. No formation energy or thermal conductivity was compared.", "properties": {"density": {"bar": "met", "least_change_taken_as_resolved": "12%"}, "Young's modulus": {"bar": "missed, with an error in a change of 21% (23% among films), against a bar of 11% and 64% for predicting no change", "least_change_taken_as_resolved": "26%"}, "refractive index": {"bar": "missed, with an error in a change of 4.1% among films, against a bar of 3.5% and 19% for predicting no change", "least_change_taken_as_resolved": "7%"}, "dielectric constant κ": {"bar": "missed, with an error in a change of 37% (45% among films), against a bar of 15% and 90% for predicting no change", "least_change_taken_as_resolved": "57%"}, "Tauc gap": {"bar": "missed, with an error in a change of 23%, against a bar of 9% and 39% for predicting no change", "least_change_taken_as_resolved": "26%"}, "mean bond length": {"bar": "missed, with an error in a change of 2.7% among films, against a bar of 2% and 22% for predicting no change", "least_change_taken_as_resolved": "4%"}, "mean coordination number": {"bar": "missed, with an error in a change of 13% (15% among films), against a bar of 10% and 69% for predicting no change", "least_change_taken_as_resolved": "17%"}}}, "atoms_in_the_cell": {"Hf": 26, "O": 70, "W": 6}, "density_g_per_cm3": 8.139, "youngs_modulus_gpa": 100.342, "mean_coordination": 6.094, "mean_bond_length_angstrom": 2.064, "formation_energy_ev_per_atom": -3.33, "static_dielectric_constant": 14.639, "refractive_index": 2.016, "tauc_gap_ev": 4.199, "bulk_modulus_gpa": 73.746, "shear_modulus_gpa": 39.404, "electronic_dielectric_constant": 3.921, "hse06_gap_between_levels_at_gamma_ev": 4.166, "failures": [], "structure_from_the_learned_potential": {"cubic_cell_side_angstrom": 11.251, "positions_angstrom": {"Hf": [[10.21, 10.04, 9.287], [1.244, 7.677, 2.7], [6.847, 9.254, 3.004], [9.112, 3.877, 10.336], [5.318, 1.623, 4.155], [5.456, 10.351, 7.448], [4.737, 4.886, 6.07], [7.835, 3.866, 4.909], [1.944, 8.933, 10.652], [7.773, 0.345, 5.609], [7.548, 1.164, 1.952], [7.126, 7.415, 9.415], [0.958, 1.435, 10.786], [9.586, 5.975, 7.563], [6.327, 2.327, 7.832], [10.357, 7.045, 10.567], [7.98, 0.944, 10.175], [0.57, 7.954, 7.078], [7.008, 7.558, 5.74], [4.59, 4.571, 9.426], [10.33, 2.139, 7.881], [1.89, 10.989, 7.946], [10.286, 10.36, 1.444], [4.568, 0.59, 10.366], [3.811, 7.623, 8.17], [2.129, 2.21, 5.351]], "O": [[9.378, 10.958, 10.909], [6.757, 5.623, 5.25], [8.038, 8.318, 4.269], [10.349, 2.273, 10.087], [2.135, 8.81, 8.533], [11.082, 8.964, 2.598], [8.945, 8.501, 9.604], [1.099, 3.25, 0.603], [11.028, 8.942, 11.083], [2.463, 8.494, 4.053], [9.896, 4.047, 8.345], [9.752, 0.29, 5.26], [9.741, 0.919, 2.552], [7.736, 4.939, 0.464], [7.759, 2.748, 9.225], [2.43, 7.386, 6.444], [0.081, 6.319, 3.998], [11.144, 2.475, 6.02], [9.606, 6.884, 1.31], [9.262, 0.393, 8.409], [5.933, 5.892, 9.814], [2.915, 1.473, 10.828], [5.667, 8.616, 8.506], [7.176, 9.848, 6.461], [8.339, 2.294, 0.505], [6.926, 7.253, 2.133], [4.01, 9.284, 6.513], [3.856, 11.216, 8.511], [6.245, 8.317, 11.055], [2.078, 0.429, 6.182], [7.759, 6.935, 7.504], [5.424, 8.407, 4.467], [1.149, 6.819, 10.859], [4.502, 6.738, 1.348], [1.411, 4.0, 4.421], [8.165, 10.333, 1.943], [10.086, 3.46, 3.948], [2.434, 8.434, 1.305], [6.423, 0.39, 8.85], [8.222, 4.869, 3.155], [5.831, 2.017, 2.338], [6.43, 0.508, 0.184], [10.771, 4.996, 11.026], [5.051, 6.986, 6.545], [3.717, 10.044, 10.967], [8.794, 5.95, 9.635], [3.813, 6.114, 4.552], [1.611, 5.679, 1.955], [5.085, 9.403, 1.988], [0.778, 1.345, 3.794], [3.634, 7.653, 10.212], [8.077, 2.259, 6.571], [11.086, 7.012, 8.654], [5.788, 0.918, 6.306], [6.561, 11.088, 3.978], [9.337, 4.877, 5.818], [3.399, 3.418, 6.262], [0.967, 10.685, 9.865], [3.617, 5.584, 8.049], [0.432, 5.413, 6.607], [3.443, 1.617, 4.022], [0.532, 0.273, 1.043], [5.845, 4.232, 7.647], [2.992, 4.751, 10.74], [0.061, 9.854, 7.509], [0.913, 1.492, 8.481], [5.809, 3.367, 5.032], [4.978, 2.552, 9.422], [7.917, 1.947, 4.02], [10.116, 7.507, 6.316]], "W": [[4.615, 8.279, 0.619], [8.117, 6.01, 1.811], [10.361, 1.623, 4.13], [1.418, 5.003, 0.333], [3.781, 7.826, 5.106], [11.215, 4.845, 4.983]]}}, "structure_relaxed_by_dft": {"cubic_cell_side_angstrom": 11.188, "positions_angstrom": {"Hf": [[10.13, 9.962, 9.191], [1.237, 7.621, 2.673], [6.801, 9.196, 2.955], [9.018, 3.858, 10.289], [5.331, 1.582, 4.2], [5.437, 10.281, 7.413], [4.751, 4.88, 6.07], [7.833, 3.841, 4.9], [1.906, 8.897, 10.577], [7.833, 0.289, 5.604], [7.526, 1.178, 1.945], [7.048, 7.371, 9.402], [0.909, 1.426, 10.677], [9.493, 5.946, 7.561], [6.277, 2.353, 7.709], [10.268, 7.006, 10.527], [7.938, 0.961, 10.091], [0.534, 7.878, 6.981], [7.027, 7.536, 5.7], [4.547, 4.525, 9.372], [10.196, 2.132, 7.789], [1.857, 10.915, 7.86], [10.222, 10.285, 1.406], [4.532, 0.602, 10.282], [3.781, 7.574, 8.127], [2.152, 2.21, 5.324]], "O": [[9.314, 10.889, 10.814], [6.713, 5.572, 5.211], [8.034, 8.244, 4.175], [10.193, 2.182, 9.972], [2.09, 8.736, 8.464], [11.017, 8.908, 2.588], [8.852, 8.444, 9.581], [1.038, 3.199, 0.607], [10.945, 8.898, 11.016], [2.475, 8.46, 3.996], [9.848, 4.037, 8.317], [9.804, 0.273, 5.221], [9.707, 0.94, 2.487], [7.639, 4.92, 0.461], [7.689, 2.755, 9.142], [2.421, 7.331, 6.376], [0.087, 6.308, 4.004], [11.092, 2.535, 5.953], [9.524, 6.848, 1.322], [9.152, 0.339, 8.299], [5.836, 5.872, 9.828], [2.869, 1.499, 10.685], [5.615, 8.572, 8.486], [7.165, 9.714, 6.417], [8.31, 2.322, 0.501], [6.808, 7.186, 2.132], [3.978, 9.244, 6.463], [3.824, 11.143, 8.429], [6.193, 8.304, 11.028], [2.033, 0.408, 6.09], [7.661, 6.864, 7.496], [5.434, 8.37, 4.441], [1.112, 6.774, 10.824], [4.43, 6.695, 1.379], [1.49, 4.038, 4.449], [8.129, 10.273, 1.905], [10.094, 3.48, 3.878], [2.423, 8.402, 1.282], [6.376, 0.393, 8.796], [8.163, 4.8, 3.144], [5.911, 2.16, 2.447], [6.384, 0.578, 0.207], [10.681, 4.953, 10.966], [5.052, 6.971, 6.518], [3.668, 10.012, 10.893], [8.707, 5.911, 9.609], [3.84, 6.066, 4.515], [1.608, 5.625, 1.973], [5.004, 9.384, 2.005], [0.829, 1.371, 3.726], [3.591, 7.621, 10.164], [8.145, 2.196, 6.592], [10.978, 7.023, 8.61], [5.83, 0.845, 6.257], [6.577, 11.026, 3.942], [9.302, 4.842, 5.811], [3.466, 3.33, 6.292], [0.924, 10.621, 9.765], [3.596, 5.542, 7.971], [0.428, 5.456, 6.616], [3.461, 1.603, 3.999], [0.546, 0.243, 0.999], [5.862, 4.283, 7.669], [2.934, 4.705, 10.653], [0.047, 9.784, 7.419], [0.867, 1.474, 8.382], [5.881, 3.24, 5.254], [4.951, 2.521, 9.314], [7.985, 1.899, 4.066], [9.957, 7.481, 6.28]], "W": [[4.54, 8.244, 0.64], [8.031, 5.97, 1.822], [10.341, 1.634, 4.066], [1.382, 4.953, 0.345], [3.778, 7.787, 5.067], [11.182, 4.821, 4.989]]}}, "run_times": ["melt and quench on the learned potential PET-MAD-S 1.6 (with VASP's single points, to correct its pressure), 2 runs (102 atoms): 9,828 to 10,157 s each on 4 vCPUs (AMD EPYC).", "r²SCAN+rVV10 relaxation in VASP, 6 runs (98 to 102 atoms): 421 to 1,506 s each on 16 vCPUs (AMD EPYC, Intel Xeon).", "r²SCAN response to a field in VASP, 4 runs (98 to 102 atoms): 1,253 to 3,236 s each on 16 vCPUs (AMD EPYC, Intel Xeon).", "r²SCAN+rVV10 force constants in VASP, 4 runs (98 to 102 atoms): 742 to 1,109 s each on 16 vCPUs (AMD EPYC).", "r²SCAN+rVV10 elastic constants in VASP, 6 runs (98 to 102 atoms): 1,043 to 2,907 s each on 16 vCPUs (AMD EPYC, Intel Xeon).", "HSE06 levels in VASP, 4 runs (98 to 102 atoms): 247 to 377 s each on 16 vCPUs (Intel Xeon).", "r²SCAN optical spectrum in VASP, 4 runs (98 to 102 atoms): 633 to 1,374 s each on 16 vCPUs (AMD EPYC, Intel Xeon).", "melt and quench on the learned potential PET-MAD-S 1.6, 4 runs (98 to 102 atoms): 9,633 to 11,331 s each on 4 vCPUs (AMD EPYC).", "r²SCAN response to a field in VASP (again, by damped steps, as the Born charges had missed their sum rule) (102 atoms): 4,124 s on 16 vCPUs (AMD EPYC)."]}